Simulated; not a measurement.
{"material": "amorphous Sc₀.₆Mg₀.₄O₁.₃ on 4H-SiC", "family": "amorphous insulators on GaN and silicon carbide", "design": {"channel": "4H-SiC", "host": "Sc", "guest": "Mg", "share": 0.4, "nitrogen": 0}, "what": "one periodic stack of amorphous Sc₀.₆Mg₀.₄O₁.₃ and 4H-SiC(0001), with two interfaces", "formula": "Mg19Sc28C120H24O73Si120", "method": "Quenched from the melt with the learned potential PET-MAD, and partly relaxed in r²SCAN with the channel's inner planes held. The barriers use this stack's line-up, HSE06 edges for the channel, and dielectric-dependent PBE0 edges for the vibrating glass. The channel is two mirrored halves, whose backs are capped with hydrogen and face each other across a gap.", "check_against_measurements": {"summary": "Barriers for holes were compared with 18 photoemission values from three groups, mostly of simple oxides on GaN. A change of insulator within one group's values was 0.63 eV off, against 1.03 eV for predicting no change, but among the metal oxides alone it was hardly better than predicting no change. Barriers for electrons failed the same check (1.6 eV off, no better than no change), and oxynitrides, the interface's own dipole and the other properties are unchecked.", "properties": {"barrier for holes": {"bar": "missed, with an error in a change of 0.63 eV, where 0.5 was allowed and predicting no change gives 1.03", "least_change_taken_as_resolved": "0.65 eV"}}, "failed": {"barrier for electrons": "an error in a change of 1.63 eV, against a bar of 0.50 and 1.60 for predicting no change"}}, "known_limit": "Against 12 measured cases on GaN and SiC, ten of this method's conduction edges were within about 0.8 eV, as often high as low. MgO's was about 3 eV too low, and that of an oxide of Al and Ti 1.5 eV too high. So a change in the barrier for electrons between insulators was no better than predicting none.", "caveats": ["By our own rule, a cell is partly crystallised if its cations' strongest Bragg peak is over half a perfect crystal's. Glassy ones have 0.15 to 0.4 of it, and some lie between.", "The hybrid's gaps of these glasses can miss those of real films by about 2 eV either way. Silica's is 9.9 eV against a measured 8.9 (Afanas'ev and Stesmans, 2000), and MgO's barriers on GaN are 2.3 eV for holes and 0.1 for electrons, against a measured 1.2 and 2.8 (Supardan and colleagues, 2019)."], "quench_ps": 13.8, "partly_crystallised": false, "strongest_bragg_peak_of_the_cations": 0.389, "barriers_ev": {"electrons": 0.76, "holes": 2.156}, "r2scan_gap_at_one_k_point_ev": 2.533, "largest_force_left_ev_angstrom": 0.043, "structure_from_learned_potential": {"lattice_angstrom": [[9.228, 5.328, 0.0], [-9.228, 5.328, 0.0], [0.0, 0.0, 45.445]], "sites_fractional": [["Si", 0.0027, 0.503, 0.6026], ["Si", 0.1693, 0.8347, 0.6033], ["Si", 0.0031, 0.0017, 0.6032], ["Si", 0.169, 0.3353, 0.6027], ["Si", 0.3377, 0.6698, 0.6044], ["Si", 0.3369, 0.1688, 0.6019], ["Si", 0.5029, 0.5026, 0.6046], ["Si", 0.6697, 0.835, 0.605], ["Si", 0.5057, 0.001, 0.6028], ["Si", 0.6691, 0.3348, 0.6028], ["Si", 0.8367, 0.6694, 0.6032], ["Si", 0.8359, 0.1671, 0.6034], ["C", 0.1702, 0.6688, 0.5896], ["C", 0.3371, 0.0005, 0.5894], ["C", 0.1688, 0.1678, 0.589], ["C", 0.3361, 0.5027, 0.5899], ["C", 0.5038, 0.8341, 0.5897], ["C", 0.5029, 0.3361, 0.5894], ["C", 0.6695, 0.6692, 0.5901], ["C", 0.836, 0.0007, 0.5899], ["C", 0.6701, 0.168, 0.5892], ["C", 0.8357, 0.5022, 0.5891], ["C", 0.0036, 0.8361, 0.5894], ["C", 0.0012, 0.3348, 0.5894], ["Si", 0.1674, 0.6671, 0.5478], ["Si", 0.3339, 0.9998, 0.5477], ["Si", 0.1667, 0.1667, 0.5475], ["Si", 0.3339, 0.5007, 0.5481], ["Si", 0.5007, 0.8332, 0.548], ["Si", 0.5005, 0.3342, 0.5478], ["Si", 0.6669, 0.6672, 0.5482], ["Si", 0.8334, 0.9998, 0.548], ["Si", 0.6672, 0.1667, 0.5477], ["Si", 0.8336, 0.5005, 0.5476], ["Si", 0.0005, 0.8338, 0.5477], ["Si", 0.9999, 0.3335, 0.5477], ["C", 0.1667, 0.5, 0.5339], ["C", 0.3333, 0.8333, 0.5339], ["C", 0.1667, 1.0, 0.5339], ["C", 0.3333, 0.3333, 0.5339], ["C", 0.5, 0.6667, 0.5339], ["C", 0.5, 0.1667, 0.5339], ["C", 0.6667, 0.5, 0.5339], ["C", 0.8333, 0.8333, 0.5339], ["C", 0.6667, 1.0, 0.5339], ["C", 0.8333, 0.3333, 0.5339], ["C", 0.0, 0.6667, 0.5339], ["C", 0.0, 0.1667, 0.5339], ["Si", 0.1667, 0.5, 0.4922], ["Si", 0.3333, 0.8333, 0.4922], ["Si", 0.1667, 1.0, 0.4922], ["Si", 0.3333, 0.3333, 0.4922], ["Si", 0.5, 0.6667, 0.4922], ["Si", 0.5, 0.1667, 0.4922], ["Si", 0.6667, 0.5, 0.4922], ["Si", 0.8333, 0.8333, 0.4922], ["Si", 0.6667, 1.0, 0.4922], ["Si", 0.8333, 0.3333, 0.4922], ["Si", 0.0, 0.6667, 0.4922], ["Si", 0.0, 0.1667, 0.4922], ["C", 0.1667, 0.6667, 0.4783], ["C", 0.3333, 0.0, 0.4783], ["C", 0.1667, 0.1667, 0.4783], ["C", 0.3333, 0.5, 0.4783], ["C", 0.5, 0.8333, 0.4783], ["C", 0.5, 0.3333, 0.4783], ["C", 0.6667, 0.6667, 0.4783], ["C", 0.8333, 0.0, 0.4783], ["C", 0.6667, 0.1667, 0.4783], ["C", 0.8333, 0.5, 0.4783], ["C", 0.0, 0.8333, 0.4783], ["C", 0.0, 0.3333, 0.4783], ["Si", 0.1667, 0.6667, 0.4368], ["Si", 0.3333, 0.0, 0.4368], ["Si", 0.1667, 0.1667, 0.4368], ["Si", 0.3333, 0.5, 0.4368], ["Si", 0.5, 0.8333, 0.4368], ["Si", 0.5, 0.3333, 0.4368], ["Si", 0.6667, 0.6667, 0.4368], ["Si", 0.8333, 0.0, 0.4368], ["Si", 0.6667, 0.1667, 0.4368], ["Si", 0.8333, 0.5, 0.4368], ["Si", 0.0, 0.8333, 0.4368], ["Si", 0.0, 0.3333, 0.4368], ["C", 1.0, 0.5, 0.4231], ["C", 0.1667, 0.8333, 0.4231], ["C", 0.0, 0.0, 0.4231], ["C", 0.1667, 0.3333, 0.4231], ["C", 0.3333, 0.6667, 0.4231], ["C", 0.3333, 0.1667, 0.4231], ["C", 0.5, 0.5, 0.4231], ["C", 0.6667, 0.8333, 0.4231], ["C", 0.5, 1.0, 0.4231], ["C", 0.6667, 0.3333, 0.4231], ["C", 0.8333, 0.6667, 0.4231], ["C", 0.8333, 0.1667, 0.4231], ["Si", 1.0, 0.5, 0.3814], ["Si", 0.1667, 0.8333, 0.3814], ["Si", 0.0, 0.0, 0.3814], ["Si", 0.1667, 0.3333, 0.3814], ["Si", 0.3333, 0.6667, 0.3814], ["Si", 0.3333, 0.1667, 0.3814], ["Si", 0.5, 0.5, 0.3814], ["Si", 0.6667, 0.8333, 0.3814], ["Si", 0.5, 1.0, 0.3814], ["Si", 0.6667, 0.3333, 0.3814], ["Si", 0.8333, 0.6667, 0.3814], ["Si", 0.8333, 0.1667, 0.3814], ["C", 0.1667, 0.6667, 0.3675], ["C", 0.3333, 0.0, 0.3675], ["C", 0.1667, 0.1667, 0.3675], ["C", 0.3333, 0.5, 0.3675], ["C", 0.5, 0.8333, 0.3675], ["C", 0.5, 0.3333, 0.3675], ["C", 0.6667, 0.6667, 0.3675], ["C", 0.8333, 0.0, 0.3675], ["C", 0.6667, 0.1667, 0.3675], ["C", 0.8333, 0.5, 0.3675], ["C", 0.0, 0.8333, 0.3675], ["C", 0.0, 0.3333, 0.3675], ["H", 0.1667, 0.6667, 0.344], ["H", 0.3333, 0.0, 0.344], ["H", 0.1667, 0.1667, 0.344], ["H", 0.3333, 0.5, 0.344], ["H", 0.5, 0.8333, 0.344], ["H", 0.5, 0.3333, 0.344], ["H", 0.6667, 0.6667, 0.344], ["H", 0.8333, 0.0, 0.344], ["H", 0.6667, 0.1667, 0.344], ["H", 0.8333, 0.5, 0.344], ["H", 0.0, 0.8333, 0.344], ["H", 0.0, 0.3333, 0.344], ["Si", 0.9941, 0.4999, 0.0006], ["Si", 0.1606, 0.8331, 0.9995], ["Si", 0.9939, 0.9973, 0.0011], ["Si", 0.1626, 0.3319, 0.9993], ["Si", 0.3269, 0.6662, 0.9993], ["Si", 0.3313, 0.1691, 0.0009], ["Si", 0.4969, 0.505, 0.998], ["Si", 0.6638, 0.8367, 0.9998], ["Si", 0.499, 0.0021, 0.9995], ["Si", 0.6631, 0.3349, 0.0015], ["Si", 0.8273, 0.6671, 0.0003], ["Si", 0.8324, 0.1655, 0.0011], ["C", 0.1619, 0.667, 0.0136], ["C", 0.3307, 0.0, 0.0131], ["C", 0.1626, 0.1665, 0.0137], ["C", 0.3287, 0.4995, 0.0129], ["C", 0.4955, 0.8335, 0.013], ["C", 0.4973, 0.3375, 0.0138], ["C", 0.6626, 0.6687, 0.0134], ["C", 0.8296, 0.999, 0.0148], ["C", 0.6652, 0.1675, 0.0141], ["C", 0.83, 0.5017, 0.0142], ["C", 0.9953, 0.8319, 0.0142], ["C", 0.9986, 0.3345, 0.0136], ["Si", 0.166, 0.6669, 0.0553], ["Si", 0.3329, 0.9996, 0.0551], ["Si", 0.166, 0.167, 0.0555], ["Si", 0.3326, 0.4997, 0.0549], ["Si", 0.4991, 0.8333, 0.055], ["Si", 0.4995, 0.3346, 0.0554], ["Si", 0.6658, 0.667, 0.0551], ["Si", 0.8325, 0.9995, 0.0558], ["Si", 0.6662, 0.1666, 0.0556], ["Si", 0.833, 0.5006, 0.0557], ["Si", 0.9992, 0.8328, 0.0556], ["Si", 0.0002, 0.3337, 0.0554], ["C", 0.1667, 0.5, 0.0691], ["C", 0.3333, 0.8333, 0.0691], ["C", 0.1667, 1.0, 0.0691], ["C", 0.3333, 0.3333, 0.0691], ["C", 0.5, 0.6667, 0.0691], ["C", 0.5, 0.1667, 0.0691], ["C", 0.6667, 0.5, 0.0691], ["C", 0.8333, 0.8333, 0.0691], ["C", 0.6667, 1.0, 0.0691], ["C", 0.8333, 0.3333, 0.0691], ["C", 0.0, 0.6667, 0.0691], ["C", 0.0, 0.1667, 0.0691], ["Si", 0.1667, 0.5, 0.1108], ["Si", 0.3333, 0.8333, 0.1108], ["Si", 0.1667, 1.0, 0.1108], ["Si", 0.3333, 0.3333, 0.1108], ["Si", 0.5, 0.6667, 0.1108], ["Si", 0.5, 0.1667, 0.1108], ["Si", 0.6667, 0.5, 0.1108], ["Si", 0.8333, 0.8333, 0.1108], ["Si", 0.6667, 1.0, 0.1108], ["Si", 0.8333, 0.3333, 0.1108], ["Si", 0.0, 0.6667, 0.1108], ["Si", 0.0, 0.1667, 0.1108], ["C", 0.1667, 0.6667, 0.1247], ["C", 0.3333, 0.0, 0.1247], ["C", 0.1667, 0.1667, 0.1247], ["C", 0.3333, 0.5, 0.1247], ["C", 0.5, 0.8333, 0.1247], ["C", 0.5, 0.3333, 0.1247], ["C", 0.6667, 0.6667, 0.1247], ["C", 0.8333, 0.0, 0.1247], ["C", 0.6667, 0.1667, 0.1247], ["C", 0.8333, 0.5, 0.1247], ["C", 0.0, 0.8333, 0.1247], ["C", 0.0, 0.3333, 0.1247], ["Si", 0.1667, 0.6667, 0.1662], ["Si", 0.3333, 0.0, 0.1662], ["Si", 0.1667, 0.1667, 0.1662], ["Si", 0.3333, 0.5, 0.1662], ["Si", 0.5, 0.8333, 0.1662], ["Si", 0.5, 0.3333, 0.1662], ["Si", 0.6667, 0.6667, 0.1662], ["Si", 0.8333, 0.0, 0.1662], ["Si", 0.6667, 0.1667, 0.1662], ["Si", 0.8333, 0.5, 0.1662], ["Si", 0.0, 0.8333, 0.1662], ["Si", 0.0, 0.3333, 0.1662], ["C", 1.0, 0.5, 0.1799], ["C", 0.1667, 0.8333, 0.1799], ["C", 0.0, 0.0, 0.1799], ["C", 0.1667, 0.3333, 0.1799], ["C", 0.3333, 0.6667, 0.1799], ["C", 0.3333, 0.1667, 0.1799], ["C", 0.5, 0.5, 0.1799], ["C", 0.6667, 0.8333, 0.1799], ["C", 0.5, 1.0, 0.1799], ["C", 0.6667, 0.3333, 0.1799], ["C", 0.8333, 0.6667, 0.1799], ["C", 0.8333, 0.1667, 0.1799], ["Si", 1.0, 0.5, 0.2216], ["Si", 0.1667, 0.8333, 0.2216], ["Si", 0.0, 0.0, 0.2216], ["Si", 0.1667, 0.3333, 0.2216], ["Si", 0.3333, 0.6667, 0.2216], ["Si", 0.3333, 0.1667, 0.2216], ["Si", 0.5, 0.5, 0.2216], ["Si", 0.6667, 0.8333, 0.2216], ["Si", 0.5, 1.0, 0.2216], ["Si", 0.6667, 0.3333, 0.2216], ["Si", 0.8333, 0.6667, 0.2216], ["Si", 0.8333, 0.1667, 0.2216], ["C", 0.1667, 0.6667, 0.2355], ["C", 0.3333, 0.0, 0.2355], ["C", 0.1667, 0.1667, 0.2355], ["C", 0.3333, 0.5, 0.2355], ["C", 0.5, 0.8333, 0.2355], ["C", 0.5, 0.3333, 0.2355], ["C", 0.6667, 0.6667, 0.2355], ["C", 0.8333, 0.0, 0.2355], ["C", 0.6667, 0.1667, 0.2355], ["C", 0.8333, 0.5, 0.2355], ["C", 0.0, 0.8333, 0.2355], ["C", 0.0, 0.3333, 0.2355], ["H", 0.1667, 0.6667, 0.259], ["H", 0.3333, 0.0, 0.259], ["H", 0.1667, 0.1667, 0.259], ["H", 0.3333, 0.5, 0.259], ["H", 0.5, 0.8333, 0.259], ["H", 0.5, 0.3333, 0.259], ["H", 0.6667, 0.6667, 0.259], ["H", 0.8333, 0.0, 0.259], ["H", 0.6667, 0.1667, 0.259], ["H", 0.8333, 0.5, 0.259], ["H", 0.0, 0.8333, 0.259], ["H", 0.0, 0.3333, 0.259], ["Mg", 0.7462, 0.8772, 0.7281], ["Sc", 0.3694, 0.6938, 0.8169], ["O", 0.7309, 0.4786, 0.8045], ["O", 0.8956, 0.025, 0.7599], ["O", 0.5048, 0.5068, 0.64], ["O", 0.9942, 0.9925, 0.9652], ["O", 0.493, 0.5241, 0.9622], ["O", 0.3366, 0.8391, 0.69], ["O", 0.1564, 0.3216, 0.9617], ["O", 0.8358, 0.3349, 0.6844], ["O", 0.3338, 0.1756, 0.965], ["Sc", 0.1631, 0.6761, 0.9355], ["O", 0.3503, 0.0053, 0.7406], ["Sc", 0.6881, 0.636, 0.8025], ["O", 0.1988, 0.0221, 0.6896], ["O", 0.6654, 0.8514, 0.9637], ["Sc", 0.8124, 0.1607, 0.8411], ["O", 0.836, 0.164, 0.6399], ["O", 0.6721, 0.8451, 0.6412], ["O", 0.2923, 0.8089, 0.9032], ["O", 0.0651, 0.7787, 0.7497], ["O", 0.8183, 0.6633, 0.9636], ["Mg", 0.2776, 0.852, 0.7689], ["O", 0.3315, 0.1622, 0.638], ["O", 0.7791, 0.2354, 0.9175], ["Sc", 0.4176, 0.7361, 0.8828], ["O", 0.4422, 0.5961, 0.9075], ["Mg", 0.4949, 0.1812, 0.9454], ["Sc", 0.1635, 0.3464, 0.7155], ["O", 0.6227, 0.8812, 0.9047], ["Sc", 0.6379, 0.3207, 0.7733], ["Sc", 0.3527, 0.0105, 0.6632], ["Sc", 0.1271, 0.7849, 0.827], ["O", 0.006, 0.506, 0.6392], ["O", 0.5028, 0.6673, 0.7053], ["Sc", 0.0332, 0.2183, 0.7766], ["O", 0.3386, 0.8721, 0.81], ["O", 0.0678, 0.6129, 0.802], ["Mg", 0.525, 0.0055, 0.7214], ["Sc", 0.8095, 0.4932, 0.9387], ["O", 0.7007, 0.5244, 0.6953], ["O", 0.5137, 0.0194, 0.9631], ["O", 0.8861, 0.3574, 0.8581], ["O", 0.9788, 0.6617, 0.9167], ["O", 0.4589, 0.2217, 0.801], ["O", 0.6118, 0.1244, 0.8496], ["Mg", 0.432, 0.0695, 0.8277], ["O", 0.8449, 0.4771, 0.7463], ["O", 0.0045, 0.001, 0.6403], ["O", 0.3418, 0.6817, 0.6404], ["O", 0.126, 0.4859, 0.9152], ["Sc", 0.0816, 0.0536, 0.8361], ["O", 0.1591, 0.3251, 0.6384], ["Mg", 0.7242, 0.0472, 0.7724], ["O", 0.17, 0.8365, 0.6399], ["Sc", 0.1846, 0.1809, 0.664], ["Sc", 0.3801, 0.1892, 0.7204], ["O", 0.6766, 0.3346, 0.6386], ["O", 0.8513, 0.2012, 0.7995], ["Sc", 0.9784, 0.8377, 0.9353], ["Sc", 0.1769, 0.6583, 0.6684], ["O", 0.2396, 0.0018, 0.8511], ["O", 0.2526, 0.6209, 0.8522], ["O", 0.5064, 0.149, 0.6923], ["Sc", 0.8227, 0.5015, 0.6644], ["O", 0.1445, 0.8237, 0.9635], ["Sc", 0.844, 0.3139, 0.7264], ["O", 0.8056, 0.7768, 0.9062], ["O", 0.0102, 0.6849, 0.6905], ["O", 0.5034, 0.3516, 0.7496], ["O", 0.0283, 0.8903, 0.8092], ["O", 0.7676, 0.7243, 0.7591], ["O", 0.9808, 0.4923, 0.964], ["O", 0.2824, 0.6707, 0.7614], ["O", 0.8958, 0.034, 0.8527], ["O", 0.1658, 0.2268, 0.8105], ["Mg", 0.7246, 0.8501, 0.8665], ["O", 0.85, 0.6735, 0.639], ["Mg", 0.1631, 0.1478, 0.9458], ["Sc", 0.4545, 0.6675, 0.749], ["O", 0.8422, 0.159, 0.9655], ["Mg", 0.8973, 0.4855, 0.8243], ["Mg", 0.0706, 0.5206, 0.875], ["O", 0.3103, 0.6578, 0.9634], ["Sc", 0.2831, 0.9879, 0.8934], ["O", 0.5139, 0.0055, 0.6393], ["Mg", 0.6706, 0.1717, 0.664], ["Mg", 0.0033, 0.337, 0.6618], ["Sc", 0.6721, 0.2615, 0.8847], ["Mg", 0.5061, 0.8144, 0.6693], ["O", 0.2165, 0.2591, 0.7519], ["O", 0.3313, 0.3279, 0.6945], ["O", 0.1476, 0.4904, 0.6913], ["Sc", 0.8351, 0.995, 0.6697], ["O", 0.6597, 0.3389, 0.9654], ["Sc", 0.3626, 0.3266, 0.7851], ["O", 0.5825, 0.876, 0.7522], ["Sc", 0.6201, 0.7034, 0.9307], ["Sc", 0.8536, 0.6536, 0.7248], ["Sc", 0.8277, 0.6401, 0.8781], ["Mg", 0.9951, 0.8343, 0.6651], ["Mg", 0.9746, 0.3265, 0.9402], ["O", 0.5346, 0.7927, 0.8442], ["O", 0.4661, 0.5645, 0.7911], ["Mg", 0.0591, 0.5697, 0.7606], ["O", 0.7048, 0.4552, 0.9001], ["O", 0.6713, 0.1713, 0.7496], ["Sc", 0.5174, 0.5141, 0.6825], ["O", 0.6738, 0.9913, 0.6937], ["O", 0.8628, 0.8543, 0.697], ["O", 0.1346, 0.0135, 0.914], ["O", 0.0205, 0.1872, 0.689], ["O", 0.4744, 0.1471, 0.9042], ["Mg", 0.97, 0.8839, 0.7685], ["Sc", 0.6755, 0.0273, 0.937], ["Mg", 0.3067, 0.4985, 0.9393], ["O", 0.0305, 0.3648, 0.7479], ["O", 0.7411, 0.6946, 0.8447], ["O", 0.9912, 0.6448, 0.8567], ["Mg", 0.1835, 0.8611, 0.7144]]}, "structure_after_r2scan": {"lattice_angstrom": [[9.228, 5.328, 0.0], [-9.228, 5.328, 0.0], [0.0, 0.0, 45.445]], "sites_fractional": [["Si", 0.0022, 0.5005, 0.6024], ["Si", 0.1681, 0.8323, 0.6032], ["Si", 0.0017, 0.9993, 0.6031], ["Si", 0.1684, 0.333, 0.6027], ["Si", 0.3368, 0.6675, 0.604], ["Si", 0.3358, 0.1666, 0.6019], ["Si", 0.5022, 0.5004, 0.6043], ["Si", 0.6685, 0.8329, 0.6045], ["Si", 0.5045, 0.9993, 0.6025], ["Si", 0.6682, 0.3324, 0.6027], ["Si", 0.8357, 0.6669, 0.6031], ["Si", 0.8349, 0.1649, 0.6032], ["C", 0.1692, 0.6668, 0.5895], ["C", 0.3359, 0.9987, 0.5894], ["C", 0.1679, 0.1657, 0.589], ["C", 0.3353, 0.5005, 0.5899], ["C", 0.5028, 0.8325, 0.5895], ["C", 0.502, 0.3339, 0.5894], ["C", 0.6687, 0.6671, 0.5901], ["C", 0.8351, 0.9988, 0.5898], ["C", 0.6693, 0.1662, 0.5891], ["C", 0.835, 0.5, 0.5891], ["C", 0.0024, 0.8339, 0.5894], ["C", 0.0009, 0.3329, 0.5894], ["Si", 0.1672, 0.6667, 0.5478], ["Si", 0.3336, 0.9994, 0.5477], ["Si", 0.1666, 0.1663, 0.5476], ["Si", 0.3338, 0.5003, 0.5481], ["Si", 0.5005, 0.8328, 0.5479], ["Si", 0.5004, 0.3337, 0.5478], ["Si", 0.6668, 0.6669, 0.5482], ["Si", 0.8334, 0.9994, 0.548], ["Si", 0.6672, 0.1665, 0.5477], ["Si", 0.8335, 0.4999, 0.5477], ["Si", 0.0004, 0.8335, 0.5478], ["Si", 0.9998, 0.3331, 0.5477], ["C", 0.1667, 0.5, 0.5339], ["C", 0.3333, 0.8333, 0.5339], ["C", 0.1667, 1.0, 0.5339], ["C", 0.3333, 0.3333, 0.5339], ["C", 0.5, 0.6667, 0.5339], ["C", 0.5, 0.1667, 0.5339], ["C", 0.6667, 0.5, 0.5339], ["C", 0.8333, 0.8333, 0.5339], ["C", 0.6667, 1.0, 0.5339], ["C", 0.8333, 0.3333, 0.5339], ["C", 0.0, 0.6667, 0.5339], ["C", 0.0, 0.1667, 0.5339], ["Si", 0.1667, 0.5, 0.4922], ["Si", 0.3333, 0.8333, 0.4922], ["Si", 0.1667, 1.0, 0.4922], ["Si", 0.3333, 0.3333, 0.4922], ["Si", 0.5, 0.6667, 0.4922], ["Si", 0.5, 0.1667, 0.4922], ["Si", 0.6667, 0.5, 0.4922], ["Si", 0.8333, 0.8333, 0.4922], ["Si", 0.6667, 1.0, 0.4922], ["Si", 0.8333, 0.3333, 0.4922], ["Si", 0.0, 0.6667, 0.4922], ["Si", 0.0, 0.1667, 0.4922], ["C", 0.1667, 0.6667, 0.4783], ["C", 0.3333, 0.0, 0.4783], ["C", 0.1667, 0.1667, 0.4783], ["C", 0.3333, 0.5, 0.4783], ["C", 0.5, 0.8333, 0.4783], ["C", 0.5, 0.3333, 0.4783], ["C", 0.6667, 0.6667, 0.4783], ["C", 0.8333, 0.0, 0.4783], ["C", 0.6667, 0.1667, 0.4783], ["C", 0.8333, 0.5, 0.4783], ["C", 0.0, 0.8333, 0.4783], ["C", 0.0, 0.3333, 0.4783], ["Si", 0.1667, 0.6667, 0.4368], ["Si", 0.3333, 0.0, 0.4368], ["Si", 0.1667, 0.1667, 0.4368], ["Si", 0.3333, 0.5, 0.4368], ["Si", 0.5, 0.8333, 0.4368], ["Si", 0.5, 0.3333, 0.4368], ["Si", 0.6667, 0.6667, 0.4368], ["Si", 0.8333, 0.0, 0.4368], ["Si", 0.6667, 0.1667, 0.4368], ["Si", 0.8333, 0.5, 0.4368], ["Si", 0.0, 0.8333, 0.4368], ["Si", 0.0, 0.3333, 0.4368], ["C", 1.0, 0.5, 0.4231], ["C", 0.1667, 0.8333, 0.4231], ["C", 0.0, 0.0, 0.4231], ["C", 0.1667, 0.3333, 0.4231], ["C", 0.3333, 0.6667, 0.4231], ["C", 0.3333, 0.1667, 0.4231], ["C", 0.5, 0.5, 0.4231], ["C", 0.6667, 0.8333, 0.4231], ["C", 0.5, 1.0, 0.4231], ["C", 0.6667, 0.3333, 0.4231], ["C", 0.8333, 0.6667, 0.4231], ["C", 0.8333, 0.1667, 0.4231], ["Si", 1.0, 0.5, 0.3814], ["Si", 0.1667, 0.8333, 0.3814], ["Si", 0.0, 0.0, 0.3814], ["Si", 0.1667, 0.3333, 0.3814], ["Si", 0.3333, 0.6667, 0.3814], ["Si", 0.3333, 0.1667, 0.3814], ["Si", 0.5, 0.5, 0.3814], ["Si", 0.6667, 0.8333, 0.3814], ["Si", 0.5, 1.0, 0.3814], ["Si", 0.6667, 0.3333, 0.3814], ["Si", 0.8333, 0.6667, 0.3814], ["Si", 0.8333, 0.1667, 0.3814], ["C", 0.1667, 0.6667, 0.3675], ["C", 0.3333, 0.0, 0.3675], ["C", 0.1667, 0.1667, 0.3675], ["C", 0.3333, 0.5, 0.3675], ["C", 0.5, 0.8333, 0.3675], ["C", 0.5, 0.3333, 0.3675], ["C", 0.6667, 0.6667, 0.3675], ["C", 0.8333, 0.0, 0.3675], ["C", 0.6667, 0.1667, 0.3675], ["C", 0.8333, 0.5, 0.3675], ["C", 0.0, 0.8333, 0.3675], ["C", 0.0, 0.3333, 0.3675], ["H", 0.1667, 0.6667, 0.344], ["H", 0.3333, 0.0, 0.344], ["H", 0.1667, 0.1667, 0.344], ["H", 0.3333, 0.5, 0.344], ["H", 0.5, 0.8333, 0.344], ["H", 0.5, 0.3333, 0.344], ["H", 0.6667, 0.6667, 0.344], ["H", 0.8333, 0.0, 0.344], ["H", 0.6667, 0.1667, 0.344], ["H", 0.8333, 0.5, 0.344], ["H", 0.0, 0.8333, 0.344], ["H", 0.0, 0.3333, 0.344], ["Si", 0.9959, 0.4986, 0.0003], ["Si", 0.1622, 0.8322, 0.9993], ["Si", 0.9951, 0.9968, 0.0008], ["Si", 0.1638, 0.3308, 0.9992], ["Si", 0.3285, 0.6653, 0.9993], ["Si", 0.3326, 0.1681, 0.0006], ["Si", 0.498, 0.5038, 0.998], ["Si", 0.6649, 0.8357, 0.9999], ["Si", 0.5003, 0.0013, 0.9994], ["Si", 0.6647, 0.3337, 0.0011], ["Si", 0.8284, 0.667, 0.0002], ["Si", 0.8331, 0.1647, 0.001], ["C", 0.1632, 0.6661, 0.0134], ["C", 0.3317, 0.9993, 0.0129], ["C", 0.1639, 0.1656, 0.0136], ["C", 0.3299, 0.4986, 0.0128], ["C", 0.4965, 0.8327, 0.013], ["C", 0.4987, 0.3364, 0.0135], ["C", 0.6636, 0.6679, 0.0133], ["C", 0.831, 0.9985, 0.0147], ["C", 0.6662, 0.167, 0.0141], ["C", 0.8312, 0.5011, 0.0138], ["C", 0.9967, 0.8315, 0.0139], ["C", 0.9997, 0.3338, 0.0135], ["Si", 0.166, 0.6665, 0.0551], ["Si", 0.3331, 0.9995, 0.055], ["Si", 0.1662, 0.1667, 0.0553], ["Si", 0.3327, 0.4994, 0.0548], ["Si", 0.4992, 0.8332, 0.055], ["Si", 0.4997, 0.3343, 0.0552], ["Si", 0.6659, 0.6668, 0.0551], ["Si", 0.8327, 0.9993, 0.0557], ["Si", 0.6664, 0.1664, 0.0555], ["Si", 0.8331, 0.5004, 0.0555], ["Si", 0.9993, 0.8327, 0.0554], ["Si", 0.0004, 0.3336, 0.0553], ["C", 0.1667, 0.5, 0.0691], ["C", 0.3333, 0.8333, 0.0691], ["C", 0.1667, 1.0, 0.0691], ["C", 0.3333, 0.3333, 0.0691], ["C", 0.5, 0.6667, 0.0691], ["C", 0.5, 0.1667, 0.0691], ["C", 0.6667, 0.5, 0.0691], ["C", 0.8333, 0.8333, 0.0691], ["C", 0.6667, 1.0, 0.0691], ["C", 0.8333, 0.3333, 0.0691], ["C", 0.0, 0.6667, 0.0691], ["C", 0.0, 0.1667, 0.0691], ["Si", 0.1667, 0.5, 0.1108], ["Si", 0.3333, 0.8333, 0.1108], ["Si", 0.1667, 1.0, 0.1108], ["Si", 0.3333, 0.3333, 0.1108], ["Si", 0.5, 0.6667, 0.1108], ["Si", 0.5, 0.1667, 0.1108], ["Si", 0.6667, 0.5, 0.1108], ["Si", 0.8333, 0.8333, 0.1108], ["Si", 0.6667, 1.0, 0.1108], ["Si", 0.8333, 0.3333, 0.1108], ["Si", 0.0, 0.6667, 0.1108], ["Si", 0.0, 0.1667, 0.1108], ["C", 0.1667, 0.6667, 0.1247], ["C", 0.3333, 0.0, 0.1247], ["C", 0.1667, 0.1667, 0.1247], ["C", 0.3333, 0.5, 0.1247], ["C", 0.5, 0.8333, 0.1247], ["C", 0.5, 0.3333, 0.1247], ["C", 0.6667, 0.6667, 0.1247], ["C", 0.8333, 0.0, 0.1247], ["C", 0.6667, 0.1667, 0.1247], ["C", 0.8333, 0.5, 0.1247], ["C", 0.0, 0.8333, 0.1247], ["C", 0.0, 0.3333, 0.1247], ["Si", 0.1667, 0.6667, 0.1662], ["Si", 0.3333, 0.0, 0.1662], ["Si", 0.1667, 0.1667, 0.1662], ["Si", 0.3333, 0.5, 0.1662], ["Si", 0.5, 0.8333, 0.1662], ["Si", 0.5, 0.3333, 0.1662], ["Si", 0.6667, 0.6667, 0.1662], ["Si", 0.8333, 0.0, 0.1662], ["Si", 0.6667, 0.1667, 0.1662], ["Si", 0.8333, 0.5, 0.1662], ["Si", 0.0, 0.8333, 0.1662], ["Si", 0.0, 0.3333, 0.1662], ["C", 1.0, 0.5, 0.1799], ["C", 0.1667, 0.8333, 0.1799], ["C", 0.0, 0.0, 0.1799], ["C", 0.1667, 0.3333, 0.1799], ["C", 0.3333, 0.6667, 0.1799], ["C", 0.3333, 0.1667, 0.1799], ["C", 0.5, 0.5, 0.1799], ["C", 0.6667, 0.8333, 0.1799], ["C", 0.5, 1.0, 0.1799], ["C", 0.6667, 0.3333, 0.1799], ["C", 0.8333, 0.6667, 0.1799], ["C", 0.8333, 0.1667, 0.1799], ["Si", 1.0, 0.5, 0.2216], ["Si", 0.1667, 0.8333, 0.2216], ["Si", 0.0, 0.0, 0.2216], ["Si", 0.1667, 0.3333, 0.2216], ["Si", 0.3333, 0.6667, 0.2216], ["Si", 0.3333, 0.1667, 0.2216], ["Si", 0.5, 0.5, 0.2216], ["Si", 0.6667, 0.8333, 0.2216], ["Si", 0.5, 1.0, 0.2216], ["Si", 0.6667, 0.3333, 0.2216], ["Si", 0.8333, 0.6667, 0.2216], ["Si", 0.8333, 0.1667, 0.2216], ["C", 0.1667, 0.6667, 0.2355], ["C", 0.3333, 0.0, 0.2355], ["C", 0.1667, 0.1667, 0.2355], ["C", 0.3333, 0.5, 0.2355], ["C", 0.5, 0.8333, 0.2355], ["C", 0.5, 0.3333, 0.2355], ["C", 0.6667, 0.6667, 0.2355], ["C", 0.8333, 0.0, 0.2355], ["C", 0.6667, 0.1667, 0.2355], ["C", 0.8333, 0.5, 0.2355], ["C", 0.0, 0.8333, 0.2355], ["C", 0.0, 0.3333, 0.2355], ["H", 0.1667, 0.6667, 0.259], ["H", 0.3333, 0.0, 0.259], ["H", 0.1667, 0.1667, 0.259], ["H", 0.3333, 0.5, 0.259], ["H", 0.5, 0.8333, 0.259], ["H", 0.5, 0.3333, 0.259], ["H", 0.6667, 0.6667, 0.259], ["H", 0.8333, 0.0, 0.259], ["H", 0.6667, 0.1667, 0.259], ["H", 0.8333, 0.5, 0.259], ["H", 0.0, 0.8333, 0.259], ["H", 0.0, 0.3333, 0.259], ["Mg", 0.7578, 0.8647, 0.7299], ["Sc", 0.3842, 0.6883, 0.8166], ["O", 0.7362, 0.4683, 0.804], ["O", 0.9045, 0.0122, 0.7604], ["O", 0.5043, 0.5027, 0.6398], ["O", 0.9966, 0.9918, 0.9648], ["O", 0.4957, 0.5217, 0.9621], ["O", 0.3367, 0.834, 0.6896], ["O", 0.1588, 0.3201, 0.9617], ["O", 0.8354, 0.3299, 0.6845], ["O", 0.3358, 0.1738, 0.9647], ["Sc", 0.1691, 0.6742, 0.9354], ["O", 0.3505, 0.9956, 0.7407], ["Sc", 0.6947, 0.6258, 0.8029], ["O", 0.1966, 0.0157, 0.6898], ["O", 0.6678, 0.8491, 0.9636], ["Sc", 0.822, 0.1508, 0.8412], ["O", 0.8354, 0.1611, 0.6397], ["O", 0.6706, 0.8418, 0.6408], ["O", 0.3005, 0.8064, 0.9032], ["O", 0.0689, 0.7636, 0.7495], ["O", 0.8204, 0.6641, 0.9633], ["Mg", 0.2798, 0.8386, 0.7685], ["O", 0.329, 0.1576, 0.638], ["O", 0.7901, 0.2187, 0.9152], ["Sc", 0.428, 0.7362, 0.8826], ["O", 0.4473, 0.5929, 0.9073], ["Mg", 0.4979, 0.1797, 0.9456], ["Sc", 0.1682, 0.3424, 0.7153], ["O", 0.6287, 0.8762, 0.9047], ["Sc", 0.6447, 0.3099, 0.7725], ["Sc", 0.351, 0.0061, 0.6629], ["Sc", 0.1407, 0.7721, 0.8276], ["O", 0.0059, 0.502, 0.6391], ["O", 0.5016, 0.6558, 0.7056], ["Sc", 0.042, 0.2065, 0.7767], ["O", 0.35, 0.8625, 0.8091], ["O", 0.0736, 0.602, 0.8018], ["Mg", 0.5251, 0.0002, 0.7206], ["Sc", 0.8164, 0.4967, 0.9395], ["O", 0.7021, 0.5185, 0.6955], ["O", 0.516, 0.0179, 0.963], ["O", 0.8955, 0.3489, 0.8572], ["O", 0.9857, 0.663, 0.9167], ["O", 0.4668, 0.2097, 0.8003], ["O", 0.621, 0.116, 0.8494], ["Mg", 0.4414, 0.059, 0.8273], ["O", 0.8494, 0.4612, 0.7461], ["O", 0.0027, 0.9976, 0.6403], ["O", 0.3402, 0.6781, 0.6401], ["O", 0.1316, 0.4831, 0.915], ["Sc", 0.0925, 0.0418, 0.8362], ["O", 0.158, 0.3205, 0.6384], ["Mg", 0.731, 0.0373, 0.7724], ["O", 0.1689, 0.8324, 0.6399], ["Sc", 0.1817, 0.175, 0.6639], ["Sc", 0.3771, 0.1809, 0.7207], ["O", 0.6755, 0.3304, 0.6386], ["O", 0.8589, 0.1881, 0.7996], ["Sc", 0.9845, 0.8379, 0.9354], ["Sc", 0.1765, 0.6524, 0.6681], ["O", 0.2515, 0.9919, 0.8513], ["O", 0.2623, 0.6229, 0.8517], ["O", 0.5037, 0.1444, 0.6923], ["Sc", 0.8224, 0.496, 0.664], ["O", 0.1474, 0.8215, 0.9632], ["Sc", 0.8499, 0.2982, 0.7255], ["O", 0.8094, 0.7708, 0.9061], ["O", 0.0097, 0.6786, 0.6904], ["O", 0.5102, 0.3436, 0.7496], ["O", 0.0412, 0.8786, 0.8094], ["O", 0.7752, 0.7124, 0.7594], ["O", 0.9843, 0.4907, 0.9635], ["O", 0.2887, 0.6583, 0.7612], ["O", 0.9071, 0.0243, 0.8524], ["O", 0.175, 0.2139, 0.8103], ["Mg", 0.7353, 0.8428, 0.8671], ["O", 0.8484, 0.6683, 0.6389], ["Mg", 0.1654, 0.1458, 0.9455], ["Sc", 0.4619, 0.6565, 0.7491], ["O", 0.8424, 0.1596, 0.9655], ["Mg", 0.9026, 0.4773, 0.8241], ["Mg", 0.0796, 0.5121, 0.8743], ["O", 0.3136, 0.6561, 0.9633], ["Sc", 0.2931, 0.9861, 0.8939], ["O", 0.5114, 0.0025, 0.6389], ["Mg", 0.6692, 0.1662, 0.6638], ["Mg", 0.0023, 0.3317, 0.6617], ["Sc", 0.6833, 0.2541, 0.8842], ["Mg", 0.505, 0.8112, 0.6686], ["O", 0.2251, 0.2508, 0.7515], ["O", 0.3321, 0.3211, 0.6942], ["O", 0.1461, 0.4848, 0.6917], ["Sc", 0.8314, 0.9892, 0.6695], ["O", 0.6643, 0.337, 0.9649], ["Sc", 0.3711, 0.3163, 0.7851], ["O", 0.5928, 0.8628, 0.753], ["Sc", 0.6246, 0.7005, 0.9311], ["Sc", 0.8563, 0.635, 0.7255], ["Sc", 0.8382, 0.6353, 0.8785], ["Mg", 0.9927, 0.8288, 0.6651], ["Mg", 0.9786, 0.3226, 0.9398], ["O", 0.5478, 0.7877, 0.8442], ["O", 0.4742, 0.555, 0.7916], ["Mg", 0.0649, 0.5548, 0.7607], ["O", 0.7184, 0.4488, 0.8999], ["O", 0.6766, 0.1585, 0.7492], ["Sc", 0.5191, 0.507, 0.6821], ["O", 0.6697, 0.9907, 0.6924], ["O", 0.8621, 0.8513, 0.696], ["O", 0.1414, 0.0129, 0.9133], ["O", 0.0188, 0.184, 0.6896], ["O", 0.4857, 0.1439, 0.9044], ["Mg", 0.978, 0.8692, 0.7692], ["Sc", 0.6781, 0.0224, 0.9373], ["Mg", 0.3117, 0.4974, 0.9395], ["O", 0.0352, 0.3516, 0.7483], ["O", 0.7515, 0.6875, 0.8447], ["O", 0.9982, 0.6345, 0.8568], ["Mg", 0.1839, 0.8532, 0.7141]]}, "definitions": "The barrier for holes is the channel's valence edge less the insulator's, and that for electrons is the insulator's conduction edge less the channel's. By our own rule, the glass's valence edge passes over one filled level for every 20 anions, which in oxides usually puts it 0.2 to 0.7 eV under the highest, and with nitrogen can put it further. Its conduction edge passes over up to as many empty levels that are spread over fewer than ten atoms.", "run_times": ["r²SCAN and HSE06 on the channel's crystal (8 atoms): 8 s on 16 vCPUs (Intel Xeon).", "melt, quench and vibrations of the glass with PET-MAD, 6 runs (115 atoms): 2,374 to 2,617 s each on 4 vCPUs (AMD EPYC).", "r²SCAN relaxation of the glass in the DFT code, 6 runs (115 atoms): 91 to 563 s each on 16 vCPUs (AMD EPYC, Intel Xeon).", "levels of the glass in the DFT code, once with HSE06 and twice with dielectric-dependent PBE0, 6 runs (115 atoms): 310 to 725 s each on 16 vCPUs (AMD EPYC, Intel Xeon).", "melt and quench of the insulator on the channel with PET-MAD, 10 runs (288 atoms): 724 to 2,003 s each on 16 vCPUs (AMD EPYC, Intel Xeon).", "r²SCAN relaxation of the stack in the DFT code, 10 runs (384 atoms): 183 to 628 s each on 16 vCPUs (AMD EPYC, Intel Xeon)."]}